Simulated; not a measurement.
{"formula": "RbBCl4", "space_group": "P-42_1c", "property": "effective masses", "method": {"name": "r²SCAN+rVV10 without spin–orbit coupling or phonons, as the bare bands' conductivity masses, averaged over each edge's carriers at 300 K", "program": "The DFT code and BoltzTraP2 26.3.1", "known_error": "We have no test on bands as narrow as its holes', whose masses depend strongly on the functional, and whose real carriers often hop as small polarons, while in our tests the electrons' masses of 12 semiconductors were 8% off HSE06's."}, "notes": ["A carrier's mass is the harmonic mean over directions.", "The distance to the next band is the least at one k-point, among the states within 0.1 eV of the edge.", "The remaining notes are on the crystal's structure and ground state.", "The gap of a halide in r²SCAN+rVV10 is typically 25 to 35% too narrow, by our tests."], "caution": "The crystal's structure or ground state is in some doubt; see the notes after the results.", "structure": {"cell": {"a": 6.325, "c": 8.176}, "sites": [["Rb", "2a", 0, 0, 0], ["B", "2b", 0, 0, 0.5], ["Cl", "8e", 0.0609, 0.2327, 0.3693]], "relaxed_in": "r²SCAN+rVV10", "starting_structure": "a calculated one, made by putting other elements into a structure from the Materials Project or the Crystallography Open Database and relaxing it with the learned potential PET-OMat"}, "values": {"electron_mass_mₑ": 0.86, "electron_masses_by_direction_mₑ": {"in the ab plane": 0.93, "along c": 0.75}, "electron_density_of_states_mass_mₑ": 0.85, "effective_density_of_conduction_states_at_300_K_per_cm3": 2e+19, "conduction_bottom_at": "Γ", "distance_to_the_next_conduction_band_eV": 0.42, "hole_mass_mₑ": 5.5, "hole_masses_by_direction_mₑ": {"in the ab plane": 5.1, "along c": 6.6}, "hole_density_of_states_mass_mₑ": 12, "effective_density_of_valence_states_at_300_K_per_cm3": 1.1e+21, "valence_top_at": "Γ", "distance_to_the_next_valence_band_eV": 0.0}, "ground_state": {"method": "r²SCAN+rVV10", "program": "dft", "energy_above_hull_meV_per_atom": 15, "magnetic_order": "none"}, "notes_on_the_results": {"notes": ["The remaining notes are on the crystal's structure and ground state.", "The crystal lies 15 meV per atom above another structure of this formula, one from OQMD in space group Pnma."]}, "run_times": {"this_property": ["r²SCAN+rVV10 single point with band energies, 3 runs (12 atoms, 36 k-points): from 11 s (bands at 1 k-point) to 15 s (bands at 5 k-points) on 4 vCPUs (Intel Xeon), summing to 38 s.", "r²SCAN+rVV10 single point with band energies, 4 runs (12 atoms, 36 k-points): from 8 s (bands at 161 k-points) to 28 s (bands at 320 k-points) on 16 vCPUs, summing to 63 s.", "BoltzTraP2, band interpolation and Boltzmann transport (12 atoms, 8 bands, 295 irreducible k-points): 10 s on 4 vCPUs (AMD EPYC).", "Together these used 20 vCPU-minutes."]}}